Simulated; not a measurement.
{"formula": "Y4RuPt3", "space_group": "P4/mmm", "property": "optical response and colour of a metal", "method": {"name": "r²SCAN", "program": "dft", "known_error": "In our tests on 21 metals, its reflectance near 633 nm missed the measured one by 4 percentage points in the median, but by 19 to 28 in copper, TiN and AuAl₂, and in an earlier test by 38 in VN."}, "notes": ["The spectrum is that of independent particles, without local fields or spin–orbit coupling. The free electrons' damping isn't calculated, but taken as 0.1 eV. The transitions between bands are smeared by 0.1 eV, and their lifetimes, which would smooth peaks and dips, are left out.", "A reflectance is a flat surface's at normal incidence, and the colour is that of its mirror reflection in daylight. They and ε are means over polarisations. The film is free-standing and has that mean ε, and the sunlight is AM1.5G. The sphere is far smaller than the wavelength, and a value for a range is a mean over photon energy.", "The lowest plasmon is taken as the first energy at which ε₁ rises through zero with an ε₂ under 2, or under 5 if that zero is sharp. The strongest peak of energy loss can lie far higher. Over 8 eV ε₁ often grazes zero, so the plasmon can be many eV wide, and another zero could have counted. Its energy hasn't been tested against measurement."], "structure": {"cell": {"a": 3.45, "c": 13.898}, "sites": [["Y", "2g", 0, 0, 0.1197], ["Y", "2g", 0, 0, 0.373], ["Ru", "1c", 0.5, 0.5, 0], ["Pt", "1d", 0.5, 0.5, 0.5], ["Pt", "2h", 0.5, 0.5, 0.2478]], "relaxed_in": "r²SCAN", "starting_structure": "a calculated one from the Alexandria database"}, "values": {"unscreened_plasma_energy_of_free_electrons_eV": 5.54, "least_unscreened_plasma_energy_over_polarisations_eV": 5.18, "polarisation_of_plasmon_and_onset": "along c", "lowest_plasmon_eV": 11.41, "interband_onset_eV": null, "reflectance_percent": {"450 nm": 39, "550 nm": 52, "633 nm": 60, "650 nm": 61}, "permittivity_at_633_nm": {"ε1": -6.0, "ε2": 13}, "interband_ε2": {"0.5 eV": 46, "0.75 eV": 37, "1 eV": 29, "1.25 eV": 23, "1.5 eV": 19, "2 eV": 12, "3 eV": 7.3, "5 eV": 11}, "plasmonic_quality_−ε1/ε2_at_633_nm": 0.47, "colour_CIELAB": {"L*": 78, "a*": 1, "b*": 14, "C*": 14}, "sunlight_absorbed_by_an_opaque_piece_percent": 38, "daylight_through_a_10_nm_film_percent": 38, "width_of_hyperbolic_range_eV": 0.0, "absorption_of_a_small_sphere_in_water_um2_per_um3": {"400 to 700 nm": 26, "700 to 1350 nm": 5.3}, "mean_interband_ε2_from_800_to_2500_nm": 30}, "ground_state": {"method": "r²SCAN", "program": "dft", "energy_above_hull_meV_per_atom": 40, "magnetic_order": "none"}, "notes_on_the_results": {"notes": ["The free electrons' plasma energy is 5.54 eV (5.2 across c and 6.2 along c). The plasmon is given for light polarised along c, where the crystal conducts best. That polarisation's ε₁ first rises through zero at 2.71 eV, but with an ε₂ of 5.6 that is too damped to count as a plasmon. The lowest zero that is sharp, or has little loss, is the plasmon at 11.41 eV.", "Up to 8 eV, the mean ε₂ of the transitions between bands has a local peak of 11 at 4.1 eV. For light polarised along c, the ε₂ of the transitions between bands is already over 1 at 0.3 eV, the lowest energy that is looked at, so no onset is given. A clear window, in which it stays under 1 just above the plasmon, is looked for only where the plasmon lies under 5 eV.", "At 633 nm, depending on the polarisation, it reflects 57% across c and 66% along c, a contrast of 10 points by the unrounded values.", "Between 0.5 and 5 eV, a small sphere of it in water absorbs with its most prominent peak at 2.72 eV, where its cross-section for each volume is 34 μm² per μm³ and ε is 0.18 + 5.5i for the polarisation that absorbs most. By 5 eV that cross-section has risen further, to 40. The sphere's plasmon needs ε₁ near −3.5 and a small ε₂.", "From 2.71 eV to 2.92 eV, ε₁ is negative for one polarisation and positive for another. But to count as hyperbolic it has to be larger in size than ε₂ in both, and no such range is 0.05 eV wide. Within that stretch it comes nearest at 2.78 eV, where ε is −1.2 + 8.3i across c and 0.91 + 5.5i along c."]}, "run_times": {"this_property": ["r²SCAN single point with independent-particle optics (8 atoms, 392 k-points, 148 bands, k·p interpolation between the k-points): 94 s on 4 vCPUs (AMD EPYC)."]}}